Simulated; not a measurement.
{"formula": "CsCeO(AsO4)", "space_group": "C2/c", "property": "orbital make-up of the electronic states", "method": {"name": "r²SCAN, with Löwdin's projections of the states", "program": "our DFT code", "known_error": "In our tests on 61 crystals, our DFT code and VASP agreed within 0.05 eV on a centre and 1 point on a share nine times in ten, but another choice of orbitals often changes a share by 10 to 60% of itself, and typically moves a centre by 0.1 eV, or by 0.3 for an early metal's d and 0.7 for a metal's p."}, "notes": ["Our DFT code projects the states on free atoms' orbitals, made orthogonal by Löwdin's method, and our own script averages over energy, so counts and shares are approximate.", "A shell's centre is the mean energy of the middle 80% of its filled states, over all its element's atoms, and its marks are the means around their 10% and 90% points. Its count includes its share of the bonds, so a formally empty shell has one too.", "What a shell has below the lowest energy that is counted, as in the 2s bands of N, O and F, is left out, so its count can be short.", "Energies are from the valence-band top, and states are counted down to −12 eV, or −17 for Cs 5p and As 4s. A shell may have gaps between its marks, so its centre is a mean and needn't be a level. Weight in a distant band can pull a mark far out, and the centre too.", "The shares of the highest filled and the lowest empty state are means over any states that are degenerate with them. Those within 0.3 eV can differ, since a flatter band nearby can outweigh that state.", "The rest of the states lies in shells that aren't named, such as most elements' outer s, or in no orbital, as between the atoms. Most metals' empty p shells aren't projected on, so their neighbours' counts and shares take in part of that weight.", "The empty d shell of Cs isn't projected on, so the other atoms' shares take in part of that weight.", "The d shell of Ce is wide enough to take in part of the neighbours' states, so its weight in the filled states can be too high.", "These states are calculated without spin–orbit coupling, which would split Ce 4f and Cs 5p.", "The remaining notes are on the crystal's structure and ground state.", "The gap in r²SCAN is typically 20 to 30% too narrow, by our tests."], "values": {"filled_shells": {"Cs 5p": {"electrons_per_atom": 5.9, "centre_eV": -5.83, "lower_mark_eV": -6.1, "upper_mark_eV": -4.1}, "Ce 5d": {"electrons_per_atom": 1.4, "centre_eV": -2.66, "lower_mark_eV": -5.6, "upper_mark_eV": -1.1}, "Ce 4f": {"electrons_per_atom": 0.9, "centre_eV": -1.02, "lower_mark_eV": -2.7, "upper_mark_eV": -0.2}, "As 4s": {"electrons_per_atom": 0.6, "centre_eV": -7.82, "lower_mark_eV": -9.9, "upper_mark_eV": -7.4}, "As 4p": {"electrons_per_atom": 1.2, "centre_eV": -4.17, "lower_mark_eV": -4.9, "upper_mark_eV": -2.9}, "O 2p": {"electrons_per_atom": 4.9, "centre_eV": -1.76, "lower_mark_eV": -4.8, "upper_mark_eV": -0.4}}, "shares_within_0.3_eV_of_the_valence_band_top_percent": {"O 2p": 84, "Ce 4f": 10, "the rest": 5}, "shares_within_0.3_eV_of_the_conduction_band_bottom_percent": {"Ce 4f": 97, "O 2p": 2, "the rest": 1}, "shares_of_the_highest_filled_state_percent": {"O 2p": 65, "Ce 4f": 26, "the rest": 9}, "shares_of_the_lowest_empty_state_percent": {"Ce 4f": 99}}, "structure": {"cell": {"a": 7.643, "b": 10.312, "c": 8.081, "beta": 115.36}, "sites": [["Cs", "4e", 0, 0.3372, 0.25], ["Ce", "4a", 0, 0, 0], ["As", "4e", 0, 0.6933, 0.25], ["O", "4e", 0, 0.0539, 0.25], ["O", "8f", 0.0746, 0.2103, 0.6216], ["O", "8f", 0.1851, 0.4036, 0.8862]], "relaxed_in": "r²SCAN", "starting_structure": "a calculated one from the Alexandria database"}, "ground_state": {"method": "r²SCAN", "program": "our DFT code", "energy_above_hull_meV_per_atom": 54, "magnetic_order": "none"}, "notes_on_the_results": {"notes": ["The highest energy at which Cs 5p holds most of the states is −5.63 eV, and the next band begins 0.90 eV above that."]}, "run_times": {"this_property": ["Our DFT code, r²SCAN single point with density of states (16 atoms, 100 k-points, 800-point k-mesh for the density of states): 59 s on 16 vCPUs (Intel Xeon)."]}}